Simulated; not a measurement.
{"formula": "SrCaMg2Au4", "space_group": "R-3m", "property": "orbital make-up of the electronic states", "method": {"name": "r²SCAN, with Löwdin's projections of the states", "program": "our DFT code", "known_error": "In our tests on 61 crystals, our DFT code and VASP agreed within 0.05 eV on a centre and 1 point on a share nine times in ten, but another choice of orbitals often changes a share by 10 to 60% of itself, and typically moves a centre by 0.1 eV, or by 0.3 for an early metal's d and 0.7 for a metal's p."}, "notes": ["Our DFT code projects the states on free atoms' orbitals, made orthogonal by Löwdin's method, and our own script averages over energy, so counts and shares are approximate.", "A shell's centre is the mean energy of the middle 80% of its filled states, over all its element's atoms, and its marks are the means around their 10% and 90% points. Its count includes its share of the bonds, so a formally empty shell has one too.", "Energies are from the Fermi level, and states are counted down to −12 eV. A shell may have gaps between its marks, so its centre is a mean and needn't be a level. Weight in a distant band can pull a mark far out, and the centre too.", "Densities of states are of both spins, and are converged to about 5%, except beside narrow peaks and in dips. Those at the Fermi level are averaged over about 0.1 eV, so beside a steep edge they take in its tail.", "The empty d shells of Sr and Ca are projected on for the shares, and not for the counts.", "The d shells of Sr and Ca are wide enough to take in part of the neighbours' states, so their weight at the Fermi level can be too high.", "These states are calculated without spin–orbit coupling, which would split Au 5d."], "caution": "Some of these results are doubtful; see the notes after them.", "structure": {"cell": {"a": 4.66, "c": 30.007}, "sites": [["Sr", "3a", 0, 0, 0], ["Ca", "3b", 0, 0, 0.5], ["Mg", "6c", 0, 0, 0.2451], ["Au", "6c", 0, 0, 0.1085], ["Au", "6c", 0, 0, 0.3993]], "relaxed_in": "r²SCAN", "starting_structure": "a calculated one from the Alexandria database"}, "values": {"filled_shells": {"Au 5d": {"electrons_per_atom": 9.8, "centre_eV": -4.87, "lower_mark_eV": -5.9, "upper_mark_eV": -3.9}}, "states_at_the_fermi_level_per_eV_per_atom": 0.42, "mean_states_per_eV_per_atom_in_ranges_from_the_fermi_level": {"−1.5 to 0 eV": 0.29, "−0.3 to 0 eV": 0.37, "0 to 0.3 eV": 0.5, "0 to 1.5 eV": 0.51}, "shares_at_the_fermi_level_percent": {"Sr 4d": 17, "Ca 3d": 12, "Au 5d": 5, "the rest": 66}, "states_at_the_fermi_level_per_eV_per_atom_of_its_element": {"Sr 4d": 0.58, "Ca 3d": 0.39, "Au 5d": 0.04}}, "ground_state": {"method": "r²SCAN", "program": "our DFT code", "energy_above_hull_meV_per_atom": 29, "magnetic_order": "none"}, "notes_on_the_results": {"notes": ["Within 1.5 eV of the Fermi level the density of states, per eV and atom and averaged over about 0.1 eV, is highest (0.53) at +0.30 eV. Within 1.5 eV of the Fermi level it is lowest (0.24) at −0.80 eV.", "The rest of the states lies in shells that aren't named, such as most elements' outer s, or in no orbital, as between the atoms. At the Fermi level it is so large that the named shells are a poor description. Most metals' empty p shells aren't projected on, so their neighbours' counts and shares take in part of that weight."]}, "run_times": {"this_property": ["Our DFT code, r²SCAN single point with density of states, 2 runs (8 atoms, 9×9×9 k-mesh, 17×17×17 k-mesh for the density of states): 27 to 29 s each on 16 vCPUs (AMD EPYC).", "Of these, the runs added for the analysis of the shells (methods run: r²SCAN) used 7.7 vCPU-minutes.", "Of these, the runs added for the analysis of the Fermi level (methods run: r²SCAN) used 7.2 vCPU-minutes.", "A calculation may also rest on runs that weren't added for it."]}}